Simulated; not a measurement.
{"formula": "Sr2UVO6", "space_group": "P2_1/c", "property": "relaxed structure and formation energy", "method": {"name": "r²SCAN+U (U = 1 eV on uranium and 1 eV on V)", "program": "dft", "known_error": "On oxides and halides of Ce and uranium in our tests, it missed measured formation enthalpies by 0.04 eV per atom on average."}, "notes": ["A learned potential took the relaxation's first steps, and DFT finished it. No distortion of lower symmetry was looked for, except any that an order of spins or orbitals brings, so the crystal may be unstable against one.", "The values with spin–orbit coupling rest on a further run, with no atom moved and the spins started along c. All the others leave it out.", "The hull is built from a list of measured and predicted phases of these elements, in the same method. Most of those were relaxed by a learned potential and then loosely by DFT, which in a few left the potential's cell as it was.", "The energies of the metals with a U, and of O₂, F₂ and Cl₂, each have a shift that is fitted to measured formation enthalpies.", "A label such as O1 counts that element's sites, in the structure's order.", "Our list of phases has no other structure of this formula, so none was compared.", "The moments on uranium are the spins alone, without the orbital moment, which opposes the spin and is usually as large or larger. The real moments on uranium, and their order, may be quite different, or they may vanish.", "Uranium has no stable isotope, so this crystal is radioactive.", "The formation energy isn't corrected for spin–orbit coupling.", "In our tests on oxides, the gap in r²SCAN with a U missed measured ones by 0.5 eV on average, and was about as often too wide as too narrow.", "r²SCAN+U can choose the wrong magnetic order, or give one to a crystal that really has none."], "caution": "Some of these results are doubtful; see the notes after them.", "structure": {"cell": {"a": 5.763, "b": 5.781, "c": 10.036, "beta": 124.69}, "sites": [["Sr", "4e", 0.2576, 0.0304, 0.7515], ["U", "2a", 0, 0, 0], ["V", "2d", 0.5, 0, 0.5], ["O", "4e", 0.1835, 0.0153, 0.2522], ["O", "4e", 0.2601, 0.7052, 0.0364], ["O", "4e", 0.3312, 0.2222, 0.0347]], "relaxed_in": "r²SCAN+U (U = 1 eV on uranium and 1 eV on V)", "before_relaxation": {"source": "a calculated one from the Alexandria database", "space_group": "P2_1/c", "cell": {"a": 5.822, "b": 5.873, "c": 10.089, "beta": 124.99}, "sites": [["Sr", "4e", 0.2586, 0.0327, 0.7507], ["U", "2a", 0, 0, 0], ["V", "2d", 0.5, 0, 0.5], ["O", "4e", 0.1831, 0.0159, 0.2549], ["O", "4e", 0.2592, 0.711, 0.038], ["O", "4e", 0.3291, 0.2211, 0.0376]]}}, "values": {"formation_energy_eV_per_atom": -3.253, "energy_above_hull_meV_per_atom": 0, "band_gap_eV": 1.5, "gap_is_direct": true, "least_direct_gap_eV": 1.5, "density_g_per_cm3": 6.77, "volume_Å3_per_atom": 13.75, "magnetic_order": "antiferromagnetic", "kind_of_order_is_decided_in_this_method": false, "net_moment_μB_per_formula_unit": 0.0, "band_gap_with_spin_orbit_eV": 1.48, "dimensions_of_bonding": 3, "is_polar": false, "nearest_neighbours_Å": {"V–O": 2.01, "U–O": 2.12, "Sr–O": 2.53}, "neighbours": {"Sr": "10 O at 2.53 to 3.25 Å [2 more O at 3.42 to 3.44 Å]", "U": "6 O (2 at 2.12 and 4 at 2.16 Å) [UO₆ octahedron]", "V": "6 O (4 at 2.01 and 2 at 2.09 Å) [VO₆ octahedron]", "O1": "1 V at 2.09 Å, 1 U at 2.12 Å and 4 Sr (2 at 2.53 to 2.66 and 2 at 3.18 to 3.25 Å)", "O2": "1 V at 2.01 Å, 1 U at 2.16 Å and 3 Sr (1 at 2.56, 1 at 2.80 and 1 at 2.91 Å)", "O3": "1 V at 2.01 Å, 1 U at 2.16 Å and 3 Sr (1 at 2.56, 1 at 2.83 and 1 at 2.85 Å)"}, "shortest_distances_of_other_pairs_Å": {"Sr–V": 3.4, "Sr–U": 3.42}, "lowest_mixture_of_other_formulas": [{"formula": "Sr4U2O9", "space_group": "P2_1/c", "share_of_atoms": 0.375, "formation_energy_eV_per_atom": -3.45, "structure_is_from": "the Materials Project"}, {"formula": "Sr16V12O39", "space_group": "P1", "share_of_atoms": 0.335, "formation_energy_eV_per_atom": -2.97, "structure_is_from": "the Materials Project"}, {"formula": "UO2", "space_group": "Cmce", "share_of_atoms": 0.15, "formation_energy_eV_per_atom": -3.696, "structure_is_from": "our own calculations"}, {"formula": "SrV2O4", "space_group": "Pmmn", "share_of_atoms": 0.14, "formation_energy_eV_per_atom": -2.745, "structure_is_by_analogy": true}], "energy_above_that_mixture_meV_per_atom": -26}, "notes_on_the_results": {"notes": ["Through its 10 O, Sr shares faces with 2 Sr, 2 U and 2 V, edges with 4 Sr, 2 U and 2 V, and corners with 8 Sr. Through its 6 O, U shares faces with 4 Sr, edges with 4 Sr, and corners with 6 V. Through its 6 O, V shares faces with 4 Sr, edges with 4 Sr, and corners with 6 U.", "The formation energy is relative to fcc Sr (ferromagnetic in r²SCAN, unlike the real metal; the moments lower that metal by about 8 meV per Sr atom), uranium's fitted energy, V's fitted energy and O₂'s fitted energy.", "The relaxed crystal is itself among the listed phases, one from Alexandria.", "The magnetic order is undecided, since the lowest states are too close to rank with confidence.", "The gap depends on the order: in r²SCAN+U and on the same k-points, another state, with a net moment of 3.0 μB per formula unit, has a gap that is 0.35 eV narrower.", "Occupations of the f and d shells' natural orbitals, out of 1 for each spin, with U = 1 eV on uranium and 1 eV on V: U, majority 1.00, 0.24, 0.22, 0.21, 0.09 × 2, 0.08 and minority 0.19, 0.17, 0.16, 0.10, 0.08 × 2, 0.00; V, majority 0.98, 0.97, 0.28, 0.22, 0.14 and minority 0.23, 0.20, 0.10, 0.08 × 2. These 5f orbitals are found without spin–orbit coupling, which would mix them, so the real states are combinations of them.", "The electrons with a U may settle in several states, and this is the lowest that a search found in this cell.", "The band gap is direct, at the zone-boundary point k = (0, 0, 0.5). The conduction bands are as low at Γ, to within 0.01 eV. Here k is in the reciprocal axes of the conventional cell."]}, "run_times": {"relaxation_and_ground_state": ["The learned potential PET-OMat, first guess at the structure, which DFT may not use (20 atoms): 12 s on 4 vCPUs (AMD EPYC).", "r²SCAN+U single point, 15 runs (20 atoms): from 22 s (24 k-points, light settings) to 3.5 min (24 k-points, spin-polarised, light settings) on 4 vCPUs (Intel Xeon), summing to 19 min.", "r²SCAN+U single point, 17 runs (spin-polarised): from 31 s (40 atoms, 12 k-points, light settings) to 2.2 min (20 atoms, 150 k-points) on 16 vCPUs, summing to 20 min.", "r²SCAN+U search for the lowest filling of the orbitals, 2 runs (20 atoms, 8 k-points, spin-polarised, light settings): 65 s to 5.6 min each on 4 vCPUs (Intel Xeon).", "r²SCAN+U relaxation, 2 runs (20 atoms, spin-polarised): 3.1 min (36 k-points, 18 steps) and 4.6 min (150 k-points, 7 steps) on 16 vCPUs (AMD EPYC).", "r²SCAN+U single point with band energies, 3 runs (20 atoms, spin-polarised): from 18 s (24 k-points, bands at 13 k-points) to 1.9 min (150 k-points, bands at 43 k-points) on 16 vCPUs, summing to 3.2 min.", "r²SCAN+U+SOC single point with band energies (20 atoms, 24 k-points, bands at 13 k-points): 2.6 min on 16 vCPUs (Intel Xeon).", "Together these used 11 vCPU-hours."]}}